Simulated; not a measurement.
{"material": "amorphous SiO₂/largely crystalline HfO₂ with an oxide layer of 50% V and 50% W", "family": "dipole layers between amorphous silica and largely crystalline hafnia", "design": {"dopant": "V", "codopant": "W", "share": 50}, "added_cations_1e14_per_cm2": {"V": 3.63, "W": 3.63}, "method": "Learned potentials made this structure. NEP89 quenched the two films, and PET-MAD relaxed them, and then, with every mass set to 25 u, melted the middle of the stack at 5000 K, held it at 3200 K for 4.5 ps, cooled it to 1400 K in 9 ps and then to 100 K, and relaxed it. r²SCAN at 500 eV (PAW, Γ point, dipole correction) then relaxed it for up to 12 steps, towards 0.12 eV/Å. Atoms tagged 0 stayed where the potentials put them, and those tagged 2 moved as one body. The undoped stacks' and crystalline oxides' values were calculated beforehand in the DFT code, with the same PAW files. A threshold shift is the vacuum step of a blank, which is the same stack with a layer of HfO₂, less this stack's. Each film's order is measured by the strongest Bragg peak of its outermost 12 cations, which is 1 in a perfect crystal. With only that many atoms, even a glass has a sizeable peak by chance. They are mostly atoms that are held during the melt, so either film can be less ordered nearer the layer. A cell counts only if a chain of bonds to oxygen joins the silica to the hafnia. By our own rule, a bond is within 1.25 times the sum of two covalent radii, or 3.1 Å for Ag, Cd, Hg, Tl, Pb, Bi and Po. This test wasn't applied to the blank's cells, or to those of the check against measurements.", "check_against_measurements": "This method missed its check: for six elements, differences between mean shifts were 0.32 V off, where 0.25 was allowed and predicting no change gives 0.44. That supports a large change's direction, and not its size. The other quantities are unchecked. No measured shift was compared for V. No measured shift was compared for W.", "limits": "There is no silicon channel, gate metal or fixed charge, and the layer was put at the interface by hand. The potentials have no explicit long-range electrostatics. PET-MAD's energies favour large dipoles more than r²SCAN's do, so it probably exaggerates differences between layers. The slab's free faces can set its gap. The melt's height is fixed by an assumed volume for each oxide, which the added thickness mostly repeats.", "zero_of_the_shifts": "The blank only adds HfO₂ to HfO₂, which should shift nothing, yet its vacuum step lies 0.26 ± 0.05 V from that of the stack with no layer, for an unknown cause. So the zero of these shifts is unsure by about that much, and those from the blank were mostly more negative than the measured ones. This layer's mean shift is negative from the blank and positive from the stack with no layer, so the calculation doesn't show which way it moves a threshold.", "threshold_shift_of_all_cells_V": {"mean": -0.227, "standard_error": 0.069, "cells": 107, "mean_from_the_stack_with_no_layer": 0.031}, "r2SCAN": {"vacuum_step_hafnia_less_silica_eV": -1.158, "slab_gap_eV": 2.293, "highest_filled_state_shares": {"O": 0.95, "Si": 0.0, "Hf": 0.05, "V": 0.0, "W": 0.0}, "lowest_empty_state_shares": {"O": 0.27, "Si": 0.0, "Hf": 0.03, "V": 0.7, "W": 0.0}, "threshold_shift_V": -0.486, "largest_force_left_eV_per_angstrom": 0.094, "dopants": {"V": {"effective_coordination_number": 3.99, "oxygen_bond_angstrom": 1.725, "share_of_its_oxygens_on_Si": 0.0, "share_of_its_oxygens_on_Hf": 0.88}, "W": {"effective_coordination_number": 4.75, "oxygen_bond_angstrom": 1.854, "share_of_its_oxygens_on_Si": 0.1, "share_of_its_oxygens_on_Hf": 0.67}}, "strongest_Bragg_peak_of_the_outermost": {"Hf": 1.0, "Si": 0.57}, "fewest_bonds_to_cut_to_part_the_films": 6, "Si_O_Si_bridges": 45, "oxygens_on_one_Si": 6, "O_O_bonds": 0}, "structure_from_the_learned_potentials": {"cell_angstrom": [10.5, 10.5, 30.0], "elements": "O O O O O O Si Si Si O O O Si O Si Si Si Si O O O O O Si O O O Si O O Si O O O Si O O O Si O O Si O O O O O Si Si O Si O O O O O Si O O Si O Si O Si Si Si O O Si O O O O Hf Hf O Hf Hf O O Hf O O O Hf O O O O O O O Hf O Hf O O O O O Hf Hf O O O Hf Hf Hf O Hf O Hf O O O Hf O Hf O O O O O Hf O O O O O Hf O O Hf O Hf O O O Hf O O Hf Hf O O O V O O O O W O O W V O O O O O W O O O O O V O O W O O V", "tags": "110011000000110100011000011101011011011011000001000010111000010101010111122221121222212121222121212221222112111121121212212111122212111111112212111111111111111111111111111111", "positions_angstrom": [[10.337, 5.63, 12.511], [3.476, 5.256, 10.458], [2.245, 6.961, 5.816], [9.739, 0.756, 5.029], [1.036, 1.157, 10.971], [7.389, 10.176, 9.872], [4.377, 3.445, 6.597], [8.325, 4.834, 6.378], [2.793, 5.748, 6.744], [3.972, 4.904, 5.965], [1.731, 2.239, 8.667], [9.006, 8.667, 5.357], [5.617, 9.734, 13.637], [4.549, 9.117, 12.615], [6.05, 4.673, 8.605], [6.755, 0.407, 11.212], [5.438, 9.182, 6.433], [8.047, 7.608, 6.154], [8.058, 1.578, 6.8], [2.955, 2.848, 10.986], [3.8, 7.788, 10.44], [2.16, 9.079, 7.566], [0.265, 2.458, 6.606], [9.608, 6.411, 8.388], [4.755, 3.789, 8.157], [7.025, 3.792, 9.522], [3.016, 7.086, 12.971], [0.782, 10.076, 11.161], [3.973, 8.956, 5.758], [7.096, 7.058, 12.052], [6.451, 1.424, 6.678], [7.288, 1.905, 11.421], [3.2, 5.731, 15.337], [10.213, 9.863, 7.236], [9.814, 4.859, 11.165], [0.39, 3.715, 10.628], [1.187, 9.284, 5.159], [5.601, 6.085, 9.251], [3.875, 4.072, 11.49], [9.506, 5.06, 7.49], [9.556, 5.93, 9.942], [3.68, 5.86, 13.826], [5.422, 9.258, 8.076], [1.712, 4.614, 7.216], [3.032, 2.526, 6.483], [6.487, 8.022, 6.027], [5.645, 2.652, 5.965], [4.029, 6.458, 9.534], [9.346, 2.083, 5.94], [3.34, 6.514, 8.057], [2.411, 8.58, 6.03], [6.914, 4.845, 7.224], [8.677, 4.181, 21.306], [8.411, 7.38, 7.763], [0.51, 9.453, 9.696], [10.045, 9.903, 12.191], [1.507, 2.536, 10.291], [0.404, 7.352, 8.16], [8.251, 6.157, 5.44], [1.647, 2.975, 7.238], [6.047, 0.08, 5.874], [3.336, 8.309, 11.926], [5.942, 1.275, 8.21], [7.028, 3.466, 11.094], [10.173, 9.781, 5.615], [5.931, 10.417, 9.086], [8.738, 3.546, 5.456], [5.228, 0.307, 10.537], [0.667, 8.96, 8.18], [8.359, 4.226, 11.635], [2.06, 9.276, 11.789], [5.501, 3.825, 11.588], [1.658, 4.852, 17.631], [2.013, 4.374, 23.439], [9.01, 4.368, 23.445], [0.261, 0.233, 23.147], [0.266, 6.958, 24.54], [7.26, 8.111, 20.811], [0.233, 9.513, 15.433], [7.264, 5.483, 23.16], [9.317, 9.934, 14.021], [7.264, 0.234, 23.154], [5.515, 5.814, 24.971], [0.245, 2.955, 22.956], [3.762, 1.705, 24.54], [1.878, 9.298, 21.23], [2.011, 0.565, 24.957], [2.219, 4.037, 21.272], [5.509, 3.002, 24.924], [6.406, 2.277, 16.215], [2.021, 8.258, 24.903], [3.78, 8.207, 22.951], [0.257, 1.706, 24.539], [1.003, 8.354, 18.958], [3.771, 6.96, 24.539], [7.141, 9.733, 19.554], [9.016, 8.255, 24.917], [5.525, 5.365, 17.477], [2.017, 5.818, 24.963], [2.004, 3.004, 24.906], [5.516, 9.62, 23.435], [8.799, 5.364, 19.659], [9.012, 0.56, 24.965], [3.765, 0.234, 23.145], [5.521, 8.256, 24.914], [5.195, 10.494, 19.412], [2.082, 10.402, 19.357], [5.515, 4.369, 23.447], [2.375, 8.039, 16.641], [3.874, 2.884, 20.789], [2.106, 6.734, 21.2], [3.689, 4.729, 17.017], [5.507, 0.56, 24.962], [5.399, 9.418, 21.299], [5.713, 1.795, 20.227], [7.26, 1.706, 24.547], [9.357, 9.328, 18.177], [9.012, 9.619, 23.438], [2.49, 0.904, 15.306], [9.019, 5.812, 24.969], [3.77, 2.955, 22.958], [0.08, 4.517, 15.309], [3.768, 5.482, 23.155], [9.879, 6.173, 14.367], [3.684, 9.128, 19.352], [8.233, 1.496, 20.705], [7.352, 3.81, 19.295], [9.003, 3.003, 24.922], [7.258, 2.953, 22.962], [2.014, 9.624, 23.431], [8.015, 0.199, 15.386], [0.262, 5.48, 23.154], [3.764, 7.899, 20.889], [3.215, 1.072, 20.51], [0.347, 7.751, 20.885], [9.163, 9.402, 21.059], [0.229, 5.922, 19.701], [5.595, 3.986, 21.365], [2.143, 5.269, 19.734], [5.571, 6.957, 20.658], [0.26, 8.205, 22.954], [7.268, 6.96, 24.546], [4.376, 1.23, 16.265], [7.27, 8.204, 22.956], [3.842, 3.084, 16.125], [8.928, 6.917, 21.08], [5.581, 6.615, 18.663], [5.506, 7.984, 17.88], [5.047, 0.343, 14.593], [9.486, 4.424, 17.866], [6.917, 10.216, 12.688], [9.006, 0.028, 19.417], [5.954, 0.094, 17.372], [5.325, 6.082, 13.87], [6.951, 6.932, 13.73], [7.286, 0.984, 16.722], [8.345, 1.28, 18.096], [10.437, 1.19, 14.449], [3.531, 3.818, 19.036], [1.187, 10.376, 17.407], [8.002, 5.576, 14.433], [0.788, 8.457, 17.06], [6.282, 8.503, 14.492], [3.426, 4.5, 12.986], [10.355, 7.097, 16.258], [8.815, 7.935, 14.029], [0.158, 0.676, 19.707], [0.92, 0.854, 15.793], [3.702, 6.442, 19.142], [0.562, 2.32, 16.849], [7.197, 2.952, 20.836], [3.651, 0.748, 18.065], [7.414, 6.723, 19.103], [0.282, 4.023, 16.906]]}, "structure_after_r2SCAN": {"cell_angstrom": [10.5, 10.5, 30.0], "elements": "O O O O O O Si Si Si O O O Si O Si Si Si Si O O O O O Si O O O Si O O Si O O O Si O O O Si O O Si O O O O O Si Si O Si O O O O O Si O O Si O Si O Si Si Si O O Si O O O O Hf Hf O Hf Hf O O Hf O O O Hf O O O O O O O Hf O Hf O O O O O Hf Hf O O O Hf Hf Hf O Hf O Hf O O O Hf O Hf O O O O O Hf O O O O O Hf O O Hf O Hf O O O Hf O O Hf Hf O O O V O O O O W O O W V O O O O O W O O O O O V O O W O O V", "tags": "110011000000110100011000011101011011011011000001000010111000010101010111122221121222212121222121212221222112111121121212212111122212111111112212111111111111111111111111111111", "positions_angstrom": [[10.363, 5.592, 12.423], [3.495, 5.195, 10.406], [2.245, 6.961, 5.816], [9.739, 0.756, 5.029], [0.975, 1.155, 10.975], [7.406, 10.175, 9.826], [4.377, 3.445, 6.597], [8.325, 4.834, 6.378], [2.793, 5.748, 6.744], [3.972, 4.904, 5.965], [1.731, 2.239, 8.667], [9.006, 8.667, 5.357], [5.571, 9.649, 13.535], [4.53, 8.987, 12.526], [6.05, 4.673, 8.605], [6.772, 0.372, 11.175], [5.438, 9.182, 6.433], [8.047, 7.608, 6.154], [8.058, 1.578, 6.8], [2.968, 2.774, 10.942], [3.713, 7.76, 10.384], [2.16, 9.079, 7.566], [0.265, 2.458, 6.606], [9.608, 6.411, 8.388], [4.755, 3.789, 8.157], [7.015, 3.767, 9.513], [2.865, 7.036, 12.859], [0.743, 10.07, 11.137], [3.973, 8.956, 5.758], [6.749, 6.845, 11.999], [6.451, 1.424, 6.678], [7.286, 1.866, 11.435], [2.77, 5.593, 15.16], [10.213, 9.863, 7.236], [9.818, 4.816, 11.104], [0.401, 3.7, 10.566], [1.187, 9.284, 5.159], [5.605, 6.086, 9.251], [3.878, 4.008, 11.437], [9.506, 5.06, 7.49], [9.527, 5.917, 9.927], [3.458, 5.808, 13.746], [5.422, 9.258, 8.076], [1.712, 4.614, 7.216], [3.032, 2.526, 6.483], [6.487, 8.022, 6.027], [5.645, 2.652, 5.965], [4.026, 6.429, 9.518], [9.346, 2.083, 5.94], [3.34, 6.514, 8.057], [2.411, 8.58, 6.03], [6.914, 4.845, 7.224], [8.328, 3.823, 20.981], [8.411, 7.38, 7.763], [0.508, 9.458, 9.675], [9.946, 9.806, 12.056], [1.502, 2.505, 10.278], [0.404, 7.352, 8.16], [8.251, 6.157, 5.44], [1.647, 2.975, 7.238], [6.047, 0.08, 5.874], [3.253, 8.269, 11.866], [5.942, 1.275, 8.21], [7.03, 3.425, 11.081], [10.173, 9.781, 5.615], [5.935, 10.414, 9.07], [8.738, 3.546, 5.456], [5.242, 0.288, 10.525], [0.667, 8.96, 8.18], [8.378, 4.171, 11.604], [2.029, 9.304, 11.777], [5.504, 3.778, 11.576], [1.314, 4.602, 17.357], [1.685, 4.031, 23.115], [8.682, 4.025, 23.121], [-0.067, -0.111, 22.824], [-0.062, 6.614, 24.216], [6.946, 7.786, 20.504], [0.023, 9.307, 15.206], [6.936, 5.14, 22.836], [9.098, 9.756, 13.818], [6.936, -0.109, 22.83], [5.187, 5.47, 24.648], [-0.083, 2.611, 22.632], [3.434, 1.361, 24.216], [1.543, 8.968, 20.923], [1.683, 0.221, 24.633], [1.905, 3.757, 20.958], [5.182, 2.659, 24.601], [6.196, 2.217, 16.087], [1.693, 7.914, 24.58], [3.452, 7.863, 22.628], [-0.071, 1.362, 24.215], [0.695, 7.962, 18.667], [3.443, 6.616, 24.216], [6.923, 9.417, 19.245], [8.689, 7.912, 24.593], [5.214, 5.327, 17.076], [1.689, 5.474, 24.639], [1.676, 2.661, 24.582], [5.188, 9.276, 23.112], [8.446, 5.016, 19.364], [8.685, 0.216, 24.641], [3.437, -0.109, 22.822], [5.193, 7.912, 24.591], [4.973, 10.084, 18.983], [1.774, 10.208, 19.174], [5.188, 4.025, 23.124], [2.235, 7.891, 16.406], [3.547, 2.611, 20.468], [1.791, 6.434, 20.889], [3.373, 4.584, 16.789], [5.179, 0.216, 24.639], [5.116, 9.052, 20.95], [5.348, 1.403, 19.952], [6.932, 1.362, 24.223], [9.125, 9.097, 17.844], [8.684, 9.275, 23.114], [2.345, 0.66, 15.113], [8.691, 5.469, 24.645], [3.442, 2.612, 22.635], [-0.268, 4.206, 15.055], [3.44, 5.138, 22.831], [9.673, 5.982, 14.224], [3.325, 8.916, 19.097], [7.89, 1.139, 20.425], [6.996, 3.447, 18.98], [8.675, 2.659, 24.599], [6.93, 2.609, 22.638], [1.686, 9.28, 23.108], [7.888, 0.224, 15.124], [-0.066, 5.137, 22.83], [3.428, 7.61, 20.569], [2.638, 0.926, 20.356], [-0.01, 7.401, 20.598], [8.872, 9.035, 20.736], [-0.124, 5.567, 19.447], [5.281, 3.668, 21.044], [1.807, 4.993, 19.448], [5.229, 6.605, 20.336], [-0.068, 7.862, 22.63], [6.94, 6.616, 24.223], [4.178, 1.123, 16.046], [6.942, 7.86, 22.633], [3.615, 2.96, 15.875], [8.574, 6.558, 20.793], [5.266, 6.438, 18.381], [5.221, 7.956, 17.839], [4.972, 0.338, 14.366], [9.164, 4.084, 17.595], [6.92, 10.088, 12.607], [8.729, -0.263, 19.123], [5.784, -0.1, 17.019], [5.07, 6.09, 14.005], [6.731, 6.813, 13.69], [7.09, 0.893, 16.477], [8.14, 1.077, 17.864], [10.319, 0.982, 14.206], [3.243, 3.596, 18.733], [0.988, 10.129, 17.196], [7.767, 5.424, 14.314], [0.63, 8.234, 16.825], [6.214, 8.462, 14.453], [3.376, 4.439, 12.904], [10.234, 6.862, 15.985], [8.619, 7.746, 13.831], [-0.155, 0.398, 19.505], [0.752, 0.605, 15.552], [3.373, 6.197, 18.769], [0.36, 2.034, 16.627], [6.841, 2.588, 20.525], [3.49, 0.577, 17.858], [7.087, 6.415, 18.79], [-0.019, 3.721, 16.643]]}, "notes_on_the_results": {"note": "This is one small cell. Its step scatters from cell to cell by 0.6 to 1.2 V, depending on the layer, so only the mean of many is a prediction. A state's shares are as the DFT code divides it among the atoms, and another division would give other shares. In 26 of the 107 cells in the mean, cutting 3 bonds or fewer would part the two films. The other 81 have a mean shift of −0.27 ± 0.08 V."}, "run_times": ["melt and quench of 2 cells with the learned potential PET-MAD, 64 runs (174 atoms): 2,150 to 5,982 s each on 4 vCPUs (AMD EPYC, Intel Xeon).", "r²SCAN relaxation, 128 runs (174 atoms): 134 to 1,128 s each on 16 vCPUs (AMD EPYC, Intel Xeon).", "HSE06 single point (174 atoms): 727 s on 16 vCPUs (AMD EPYC)."]}